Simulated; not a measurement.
{"formula": "AuRhF6", "space_group": "C2/m", "property": "effective masses", "method": {"name": "r²SCAN+rVV10 without spin–orbit coupling or phonons, as the bare bands' conductivity masses, averaged over each edge's carriers at 300 K", "program": "The DFT code and BoltzTraP2 26.3.1"}, "notes": ["A carrier's mass is the harmonic mean over directions.", "The distance to the next band is the least at one k-point, among the states within 0.1 eV of the edge.", "Spin–orbit coupling on its heavy atoms can change the masses markedly.", "Coordinates of k are in the reciprocal axes of the conventional cell."], "caution": "Some of these results are doubtful; see the notes after them.", "structure": {"cell": {"a": 5.124, "b": 7.835, "c": 5.096, "beta": 95.86}, "sites": [["Au", "2a", 0, 0, 0], ["Rh", "2d", 0, 0.5, 0.5], ["F", "4i", 0.178, 0, 0.6744], ["F", "8j", 0.1743, 0.3416, 0.7465]], "relaxed_in": "r²SCAN+rVV10", "starting_structure": "a calculated one from the Alexandria database"}, "values": {"electron_mass_mₑ": 1.3, "electron_masses_by_direction_mₑ": {"at 3° from [101]": 0.52, "at 3° from [10−1]": 3.3, "along b": 18}, "electron_mass_within_layers_mₑ": 0.89, "electron_density_of_states_mass_mₑ": 4.3, "effective_density_of_conduction_states_at_300_K_per_cm3": 2.2e+20, "conduction_bottom_at": "near k = (0.2, 0, 0.33)", "distance_to_the_next_conduction_band_eV": 2.28, "hole_mass_mₑ": 5.1, "hole_masses_by_direction_mₑ": {"at 7° from [10−1]": 2.4, "at 6° from [101]": 7.7, "along b": 32}, "hole_mass_within_layers_mₑ": 3.6, "hole_density_of_states_mass_mₑ": 11, "effective_density_of_valence_states_at_300_K_per_cm3": 8.8e+20, "valence_top_at": "near k = (0.54, 0.01, −0.41)", "distance_to_the_next_valence_band_eV": 0.13}, "ground_state": {"method": "r²SCAN+rVV10", "program": "dft", "energy_above_hull_meV_per_atom": 102, "magnetic_order": "none"}, "notes_on_the_results": {"notes": ["HSE06 puts the valence top at zone-boundary point k = (0.5, 0.5, 0), so the holes' masses may differ from these.", "The gap of these bands, 0.18 eV, is well under HSE06's with spin–orbit coupling, 0.96, but HSE06 can overstate the gaps of such compounds, so either may be the nearer.", "The remaining notes are on the crystal's structure and ground state.", "In r²SCAN+rVV10, a gap as narrow as this crystal's is often half the real one, or less."], "on_the_method": {"known_error": "We have no test on bands as narrow as its holes', whose masses depend strongly on the functional, and whose real carriers often hop as small polarons."}}, "run_times": {"this_property": ["r²SCAN+rVV10 single point with band energies, 5 runs (8 atoms, 216 k-points): from 6 s (bands at 150 k-points) to 9 s (bands at 320 k-points) on 16 vCPUs (AMD EPYC), summing to 40 s.", "r²SCAN+rVV10 single point with band energies (8 atoms, 216 k-points, bands at 2 k-points): 9 s on 4 vCPUs (AMD EPYC).", "BoltzTraP2, band interpolation and Boltzmann transport (8 atoms, 4 bands, 661 irreducible k-points): 16 s on 4 vCPUs (AMD EPYC).", "Together these used 12 vCPU-minutes."]}}